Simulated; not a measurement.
{"formula": "GaTeCl", "space_group": "Pnnm", "property": "point defect", "of": {"defect": "N on Te's site"}, "method": {"name": "r²SCAN+rVV10 supercell at one k-point, searched from several starting structures in PBEsol, corrected for its size, and set against HSE06's band edges", "program": "VASP 6.6.1, with our DFT code for the band edges and the permittivity, and pydefect 0.10.1 for the correction", "known_error": "Twenty-four acceptors' levels were 0.26 eV from measured ones on average, and mostly too deep, and localised holes were up to 0.8 eV too deep; formation energies were 0.5 eV off for Schottky and Frenkel pairs, nearly all in halides, and a like calculation of neutral oxygen vacancies was 0.8 eV off."}, "notes": ["Charges from +1 to −1 were calculated, in a supercell of 48 atoms whose images lie 10.0 Å apart. There, at one mean-value k-point, away from Γ, VASP relaxed nine defect structures with PBEsol, and then, with r²SCAN+rVV10, the best at each charge that the defect held. A relaxation stops, often at its first step in the second functional, once it is predicted to gain under 4 meV more in the first or 8 meV in the second, and that gain is counted. One that runs out of steps may have up to 50 meV left. The size correction (after Kumagai and Oba) uses a static permittivity of 5.5 to 11.6 by axis.", "Cl₂ and N₂ are taken as no richer than at 1000 K and 1 bar, and all else is at 0 K.", "The remaining notes are on the crystal's structure and ground state.", "The gap in r²SCAN+rVV10 is typically 20 to 30% too narrow, by our tests.", "With spin–orbit coupling a gap in r²SCAN+rVV10 is usually too narrow, so it needn't be nearer the real one than the gap without."], "caution": "Some of these results are doubtful; see the notes after them.", "structure": {"cell": {"a": 5.847, "b": 14.401, "c": 4.086}, "sites": [["Ga", "4g", 0.0168, 0.1875, 0], ["Te", "4g", 0.2417, 0.3455, 0], ["Cl", "4g", 0.2622, 0.0727, 0]], "relaxed_in": "r²SCAN+rVV10", "starting_structure": "a measured one from the Crystallography Open Database"}, "values": {"host_band_gap_eV": 3.03, "stable_charges": [0, -1], "further_charges_may_be_stable": true, "transition_levels": [{"charges": "0/-1", "above_valence_band_eV": 0.83, "below_conduction_band_eV": 2.2, "kind": "hole localised at the defect"}], "formation_energy_with_fermi_level_at_valence_band_top_eV": {"0": 2.48, "-1": 3.31}, "formation_energy_with_fermi_level_in_mid_gap_eV": 1.79, "growth_for_these_energies": {"favours_the_defect": "most", "chemical_potentials_from_elements_at_0_K_eV": {"N": -1.03, "Te": -0.55}, "in_equilibrium_with": ["N₂ gas at 1000 K and 1 bar", "solid GaCl₂ (structure by analogy)", "solid GaN from the Materials Project"]}, "unpaired_electrons": {"0": 1, "-1": 0}, "capture_of_a_carrier": {"charge_before": 0, "captures": "electron", "zero_phonon_line_eV": 2.2, "relaxation_energy_eV": 0.56, "mean_phonon_energy_meV": 30, "huang_rhys_factor": 18.6, "classical_barrier_to_nonradiative_capture_eV": 1.21, "emission_peak_if_radiative_eV": 1.64, "emission_width_at_300_K_eV": 0.42}}, "ground_state": {"method": "r²SCAN+rVV10", "program": "our DFT code", "energy_above_hull_meV_per_atom": 0, "magnetic_order": "none"}, "notes_on_the_results": {"notes": ["Aligned by the mean electrostatic potential, HSE06's valence-band top lies 0.25 eV below r²SCAN+rVV10's, and its conduction-band bottom 0.26 eV above r²SCAN+rVV10's, whose gap is 2.52 eV with the supercell's settings. These values leave out spin–orbit coupling, which narrows the ground state's gap by 0.16 eV. Unless it is said below, a deep level stays put while those edges move, so its depth changes by that edge's shift.", "At the level (0/−1) the hole is localised on a single N (one with 3 Ga neighbours). Its energy is taken from the orbital that it empties, in the distorted cell with that orbital filled, since r²SCAN would spread it out, and moves with the valence-band top from r²SCAN to HSE06. It isn't known whether the defect can turn positive, since no starting structure put a second hole into the first one's distortion.", "At a charge of −1, it has 3 Ga at 1.89 to 1.92 Å, where Te had 3 Ga at 2.64 Å, and lies 0.8 Å off the site. At a charge of 0 the defect has the localised hole. 68% of its orbital is on one N, with 8% on one Cl nearby. The N's 3 bonds to Ga, of 1.89 to 1.92 Å, lengthen by 0.07 Å.", "At a charge of 0 the defect can capture an electron from the conduction-band bottom, which frees 2.20 eV. The atoms then move, by 2.8 amu^½ Å in mass-weighted distance, and give 0.56 eV to phonons, so the emission peaks at 1.64 eV. Of that relaxation, 0.12 eV is the correction for the cell's size, mostly for the ions' polarisation beyond it. The motion and its forces are only those within the cell. By the forces that set off that motion, the phonons' mean energy is 30 meV, and so the Huang–Rhys factor is 19. That makes the band 0.30 eV wide at half its height in the cold, and 0.42 eV at 300 K. The two states' parabolas cross 1.2 eV up, which is the classical barrier to capture without light. Any error in HSE06's gap passes into these energies. Stiff modes rule the phonons' mean energy, so the Huang–Rhys factor is a lower bound. In our tests in GaN, this method's emission peaks were 0.15 to 0.9 eV too low.", "Only the nearest neighbours are listed, so longer bonds may be left out. HSE06 often makes so wide a gap too narrow, by a few tenths of an eV or, in the widest, by over 2 eV, so levels may lie further from one edge or both than is given, and one just inside the true gap may be missed. The edges' error also passes into the formation energies of charged states, and of those with a shallow or localised carrier.", "The remaining notes are on the crystal's structure and ground state.", "Learned potentials relaxed some other structures of this formula and put them higher, and DFT didn't calculate them, so one may still be lower."]}, "run_times": {"this_property": ["Our DFT code, r²SCAN single point, 2 runs (12 atoms): 10 s (24 k-points) and 18 s (112 k-points) on 4 vCPUs (AMD EPYC).", "Our DFT code, r²SCAN single point with band energies (12 atoms, 24 k-points, bands at 58 k-points): 9 s on 16 vCPUs (AMD EPYC).", "Our DFT code, r²SCAN single point with band energies, 2 runs (12 atoms, 24 k-points): 8 s (bands at 7 k-points) and 17 s (bands at 27 k-points) on 4 vCPUs (AMD EPYC).", "Our DFT code, HSE06 single point with band energies (12 atoms, 24 k-points, bands at 2 k-points): 72 s on 16 vCPUs (AMD EPYC).", "Our DFT code, r²SCAN single point with band energies (12 atoms, 64 k-points, bands at 4 k-points): 17 s on 4 vCPUs (Intel Xeon).", "Our DFT code, r²SCAN DFPT Γ-point phonons, permittivity and Born charges with their ground state (12 atoms, 48 k-points, 210-point k-mesh for the density and further k-points of its own for the field's response): 1.7 min on 16 vCPUs (AMD EPYC).", "pydefect, finite-size charge corrections, 16 runs: 2 to 4 s each on 4 vCPUs (AMD EPYC), summing to 41 s.", "Its runs, timed or not, include those on the perfect crystal, and any on an element, but not those behind its hull of competing phases."]}}